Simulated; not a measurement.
{"formula": "Nb4Ni5Sn5", "space_group": "I-4", "property": "orbital make-up of the electronic states", "method": {"name": "r²SCAN, with Löwdin's projections of the states", "program": "our DFT code", "known_error": "In our tests on 61 crystals, our DFT code and VASP agreed within 0.05 eV on a centre and 1 point on a share nine times in ten, but another choice of orbitals often changes a share by 10 to 60% of itself, and typically moves a centre by 0.1 eV, or by 0.3 for an early metal's d and 0.7 for a metal's p."}, "notes": ["Our DFT code projects the states on free atoms' orbitals, made orthogonal by Löwdin's method, and our own script averages over energy, so counts and shares are approximate.", "A shell's centre is the mean energy of the middle 80% of its filled states, over all its element's atoms, and its marks are the means around their 10% and 90% points. Its count includes its share of the bonds, so a formally empty shell has one too.", "Energies are from the valence-band top, and states are counted down to −12 eV, or −17 for Nb 4d, Sn 5s and Sn 5p. A shell may have gaps between its marks, so its centre is a mean and needn't be a level. Weight in a distant band can pull a mark far out, and the centre too.", "The shares of the highest filled and the lowest empty state are means over any states that are degenerate with them. Those within 0.3 eV can differ, since a flatter band nearby can outweigh that state.", "The rest of the states lies in shells that aren't named, such as most elements' outer s, or in no orbital, as between the atoms. Most metals' empty p shells aren't projected on, so their neighbours' counts and shares take in part of that weight.", "These states are calculated without spin–orbit coupling, which would split Sn 5p.", "The remaining notes are on the crystal's structure and ground state.", "In an intermetallic compound, boride, carbide or silicide of a transition metal, the gap in r²SCAN can be too wide as well as too narrow."], "values": {"filled_shells": {"Nb 4d": {"electrons_per_atom": 4.3, "centre_eV": -2.08, "lower_mark_eV": -5.0, "upper_mark_eV": -0.4}, "Ni 3d": {"electrons_per_atom": 8.8, "centre_eV": -2.19, "lower_mark_eV": -3.3, "upper_mark_eV": -1.1}, "Sn 5s": {"electrons_per_atom": 1.4, "centre_eV": -7.51, "lower_mark_eV": -8.8, "upper_mark_eV": -3.6}, "Sn 5p": {"electrons_per_atom": 2.9, "centre_eV": -2.5, "lower_mark_eV": -4.6, "upper_mark_eV": -0.4}}, "shares_within_0.3_eV_of_the_valence_band_top_percent": {"Nb 4d": 42, "Sn 5p": 29, "Ni 3d": 21, "Sn 5s": 1, "the rest": 6}, "shares_within_0.3_eV_of_the_conduction_band_bottom_percent": {"Nb 4d": 47, "Ni 3d": 36, "Sn 5p": 14, "the rest": 2}, "shares_of_the_highest_filled_state_percent": {"Nb 4d": 58, "Sn 5p": 21, "Ni 3d": 13, "Sn 5s": 1, "the rest": 7}, "shares_of_the_lowest_empty_state_percent": {"Nb 4d": 42, "Ni 3d": 41, "Sn 5p": 15, "the rest": 2}}, "structure": {"cell": {"a": 9.359, "c": 5.948}, "sites": [["Nb", "8g", 0.098, 0.1994, 0.2544], ["Ni", "2a", 0, 0, 0], ["Ni", "8g", 0.1073, 0.7132, 0.4772], ["Sn", "2c", 0, 0.5, 0.25], ["Sn", "8g", 0.09, 0.2193, 0.7568]], "relaxed_in": "r²SCAN", "starting_structure": "a calculated one from the Open Quantum Materials Database"}, "ground_state": {"method": "r²SCAN", "program": "our DFT code", "energy_above_hull_meV_per_atom": 0, "magnetic_order": "none"}, "run_times": {"this_property": ["Our DFT code, r²SCAN single point with density of states (14 atoms, 6×6×6 k-mesh, 11×11×11 k-mesh for the density of states): 96 s on 16 vCPUs (AMD EPYC)."]}}